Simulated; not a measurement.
{"formula": "Mg5AgZn4", "space_group": "P4/mmm", "property": "Bader charges", "method": {"name": "r²SCAN, with Bader's analysis of the density", "program": "our DFT code", "known_error": "In our tests on over 100 crystals, our DFT code's and VASP's mean charges of an element differed by 0.01 e in the median, and by about 0.3 e at most, in perchlorates, where our DFT code's match a calculation with all the electrons."}, "notes": ["A Bader charge is not an oxidation state: in a salt it's usually smaller, and in an alloy it also counts how the atoms share the space.", "Our own script averages the atoms' charges, and gives any maximum of the density on a bond between two like atoms of a non-metal or metalloid to those atoms.", "Electrons between the atoms, as in an electride, count as an atom's unless the density has a maximum there."], "structure": {"cell": {"a": 3.302, "c": 16.051}, "sites": [["Mg", "1a", 0, 0, 0], ["Mg", "2g", 0, 0, 0.1981], ["Mg", "2g", 0, 0, 0.3979], ["Ag", "1d", 0.5, 0.5, 0.5], ["Zn", "2h", 0.5, 0.5, 0.0988], ["Zn", "2h", 0.5, 0.5, 0.2974]], "relaxed_in": "r²SCAN", "starting_structure": "a calculated one from the Alexandria database"}, "values": {"mean_charges_e": {"Mg": 1.54, "Ag": -1.62, "Zn": -1.53}, "mean_basin_volumes_Å3": {"Mg": 6.4, "Ag": 30.1, "Zn": 28.3}}, "ground_state": {"method": "r²SCAN", "program": "our DFT code", "energy_above_hull_meV_per_atom": 52, "magnetic_order": "none"}, "run_times": {"this_property": ["Our DFT code, r²SCAN single point with Bader charges (10 atoms, 484 k-points): 21 s on 4 vCPUs (AMD EPYC)."]}}